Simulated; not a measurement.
{"formula": "C20H24", "space_group": "R-3", "property": "electric field gradients and quadrupole couplings", "method": {"name": "r²SCAN+rVV10", "program": "dft", "known_error": "In our tests on 74 crystals, 83 quadrupole couplings of various elements lay typically 10% from the measured ones, and within 25% four times in five, though small ones can be far off."}, "notes": ["The gradients are for atoms at rest. Vzz is the tensor's principal value of largest size. A coupling is the size of eQVzz/h, for the isotope's tabulated quadrupole moment Q (Stone, IAEA, INDC(NDS)-0833, 2021). A site's number counts its element's sites in the structure's order.", "Our tests had no ²H. Where water or a CH₃, NH₃ or NH₄ group turns, a measured coupling is an average, and can be far smaller.", "The remaining notes are on the crystal's structure and ground state.", "In a crystal of molecules, the gap in r²SCAN+rVV10 was typically 35 to 45% narrower than by G₀W₀ in our tests."], "values": {"sites": {"C1": {"Vzz_1e21_V_per_m2": 0.48, "asymmetry": 0.0}, "C2": {"Vzz_1e21_V_per_m2": 3.09, "asymmetry": 0.06}, "C3": {"Vzz_1e21_V_per_m2": 3.05, "asymmetry": 0.1}, "C4": {"Vzz_1e21_V_per_m2": 2.94, "asymmetry": 0.2}, "H1": {"Vzz_1e21_V_per_m2": 2.87, "asymmetry": 0.06, "Vzz_axis": "towards a neighbouring C", "isotope": "2H", "quadrupole_coupling_size_MHz": 0.198, "highest_NQR_line_MHz": 0.152}, "H2": {"Vzz_1e21_V_per_m2": 2.84, "asymmetry": 0.06, "Vzz_axis": "towards a neighbouring C", "isotope": "2H", "quadrupole_coupling_size_MHz": 0.196, "highest_NQR_line_MHz": 0.15}, "H3": {"Vzz_1e21_V_per_m2": 2.83, "asymmetry": 0.02, "Vzz_axis": "towards a neighbouring C", "isotope": "2H", "quadrupole_coupling_size_MHz": 0.195, "highest_NQR_line_MHz": 0.147}, "H4": {"Vzz_1e21_V_per_m2": 2.89, "asymmetry": 0.06, "Vzz_axis": "towards a neighbouring C", "isotope": "2H", "quadrupole_coupling_size_MHz": 0.2, "highest_NQR_line_MHz": 0.153}}}, "structure": {"cell": {"a": 15.611, "c": 5.456}, "sites": [["C", "6c", 0, 0, 0.1393], ["C", "18f", 0.0034, 0.4518, 0.289], ["C", "18f", 0.0728, 0.5979, 0.5426], ["C", "18f", 0.076, 0.5495, 0.3315], ["H", "18f", 0.0058, 0.414, 0.1248], ["H", "18f", -0.0074, 0.7885, 0.9104], ["H", "18f", 0.0245, 0.9505, 0.2114], ["H", "18f", 0.0785, 0.8801, 0.5321]], "relaxed_in": "r²SCAN+rVV10", "starting_structure": "a measured one from the Crystallography Open Database"}, "ground_state": {"method": "r²SCAN+rVV10", "program": "dft", "energy_above_hull_meV_per_atom": 116, "magnetic_order": "none"}, "notes_on_the_results": {"notes": ["The remaining notes are on the crystal's structure and ground state.", "Its volume ends 7% smaller than in the measured structure from which it began. The calculation leaves out thermal and zero-point expansion."]}, "run_times": {"this_property": ["r²SCAN+rVV10 single point with electric field gradients (44 atoms, 112 k-points): 12 s on 16 vCPUs (Intel Xeon)."]}}